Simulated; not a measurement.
{"formula": "TiN", "space_group": "Fm-3m", "property": "the optical frequencies, with the atoms that move in each", "method": {"name": "lattice dynamics at Γ, starting from the crystal as relaxed in revPBE+D3", "program": "our DFT code", "run_in": "revPBE+D3", "as_run": ["Our DFT code calculated the vibrations at Γ by perturbation theory in revPBE+D3, for the relaxed crystal."], "in_general": "The harmonic frequencies at the zone centre of the primitive cell are calculated in the ground state's own method and magnetic order, for a metal or an insulator. They leave out the longitudinal shift, anharmonicity and the rest of the zone, so they can't show that a crystal is stable. Against 15 or more crystals' measurements, r²SCAN's and HSE06's highest frequency was typically 2 or 3% off, more if soft. Our DFT code gives the force constants, or VASP the forces on displaced atoms, from which our own scripts take them. The scripts impose the crystal's symmetry and the acoustic sum rule, and find the modes."}, "notes": ["Our DFT code calculated the vibrations at Γ by perturbation theory in revPBE+D3, for the relaxed crystal."], "values": {"lowest_optical_vibration_at_Γ_in_cm⁻¹": 556, "highest_vibration_at_Γ_without_the_longitudinal_shift_in_cm⁻¹": 556}, "structure": {"cell": {"a": 4.185}, "sites": [["Ti", "4a", 0, 0, 0], ["N", "4b", 0.5, 0.5, 0.5]], "relaxed_in": "revPBE+D3", "starting_structure": "a measured one from the Crystallography Open Database"}, "notes_on_the_results": {"notes": ["Optical vibrations at Γ in cm⁻¹: 556 (×3). Its kinetic energy is 77% N and 23% Ti.", "Each element's frequency in cm⁻¹, if one of its atoms moved in every primitive cell, all in step, with the other atoms held, as a root mean square over sites and directions: Ti 264 and N 489. That leaves out the forces between an atom and its own copies, the nearest 3.0 Å away, so an atom that moved alone could be far faster. The root mean square of all the frequencies at Γ, with the three acoustic ones as zero, is 393 cm⁻¹."]}, "run_times": {"this_calculation": ["Our DFT code, revPBE+D3 DFPT Γ-point phonons with their ground state (2 atoms, 22×22×22 k-mesh): 44 s on 4 vCPUs (Intel Xeon)."]}}